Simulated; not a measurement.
{"formula": "InGaRhS4", "space_group": "Imma", "property": "plasma frequency and Fermi velocity", "method": {"name": "r²SCAN", "program": "The DFT code and BoltzTraP2 26.3.1", "known_error": "In our tests on 28 metals, its plasma frequencies missed the measured ones by 13% in the median and were mostly too high, most of all in the magnets Fe and FeSn, at 1.7 and 2.6 times the measured."}, "notes": ["BoltzTraP2 interpolated the bands from 125 irreducible k-points. The sums over the Fermi surface are at 300 K, without spin–orbit coupling. The plasma frequency is Drude's, unscreened. All electrons are taken to have one mean free path λ, which isn't calculated. Correlations that make electrons heavier are left out."], "structure": {"cell": {"a": 7.304, "b": 7.483, "c": 10.125}, "sites": [["In", "4a", 0, 0, 0], ["Ga", "4e", 0, 0.25, 0.6334], ["Rh", "4c", 0.25, 0.25, 0.25], ["S", "8h", 0, 0.0353, 0.2531], ["S", "8i", 0.2479, 0.25, 0.0126]], "relaxed_in": "r²SCAN", "starting_structure": "a calculated one from the Alexandria database"}, "values": {"plasma_frequency_eV": 2.26, "rms_fermi_velocity_1e5_m_per_s": 3.83, "resistivity_times_mean_free_path_1e-16_ohm_m2": 38.3, "lowest_plasma_frequency_eV": 1.98, "highest_plasma_frequency_eV": 2.41, "resistivity_times_mean_free_path_along_best_axis_1e-16_ohm_m2": 32.5, "resistivity_times_mean_free_path_along_worst_axis_1e-16_ohm_m2": 48.6}, "ground_state": {"method": "r²SCAN", "program": "dft", "energy_above_hull_meV_per_atom": 84, "magnetic_order": "none"}, "notes_on_the_results": {"notes": ["The plasma frequency is 2.41 eV along b, 2.37 along a and 1.98 along c, with a root mean square of 2.26. On their own k-mesh, these sums have 0.26 states per eV and atom at the Fermi level.", "The resistivity times λ is 32.5 × 10⁻¹⁶ Ω m² along b, 37.1 along a and 48.6 along c, with a harmonic mean of 38.3."]}, "run_times": {"this_property": ["r²SCAN single point with band energies, 3 runs (14 atoms, 192 k-points): from 12 s (bands at 58 k-points) to 25 s (bands at 320 k-points) on 16 vCPUs (AMD EPYC), summing to 50 s.", "BoltzTraP2, band interpolation and Boltzmann transport, 2 runs (14 atoms, 3 bands): 3 s (58 irreducible k-points) and 3 s (125 irreducible k-points) on 4 vCPUs (AMD EPYC).", "Together these used 14 vCPU-minutes."]}}